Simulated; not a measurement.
{"formula": "WO(SO4)2", "space_group": "P2_1/c", "property": "large polarons", "method": {"name": "r²SCAN+rVV10, by Fröhlich's model and Feynman's solution of it, from the band masses, the Born charges and the vibrations at Γ, with the response to a field in r²SCAN", "program": "dft", "known_error": "In our tests on six simple semiconductors and halides, the electrons' coupling lay within 20% of the value that follows from measurements in five (listed by Devreese, arXiv:cond-mat/0004497) and was half of it in CuCl (whose measured phonon we took from memory), and holes, edges of d or f bands and compounds of Pb, Bi or Po weren't tested."}, "notes": ["Spin–orbit coupling is left out. Where an edge is made of the levels of W, other than s levels, it can change that carrier's mass severalfold, and the other values change with the mass.", "Masses are in electron masses, at the polar phonons' energy from each band edge, and α is the Fröhlich coupling. The model leaves out short-range forces, which can trap a carrier whatever its α.", "Here k is in the reciprocal vectors of the cell that is given.", "The remaining notes are on the crystal's structure and ground state.", "In a wide-gap oxide of Ti, V, Nb, Ta, Mo or W, the gap in r²SCAN+rVV10 is typically 0 to 15% below the measured edge of absorption, by our tests.", "With spin–orbit coupling a gap in r²SCAN+rVV10 is usually too narrow, so it needn't be nearer the real one than the gap without."], "caution": "Some of these results are doubtful; see the notes after them.", "structure": {"cell": {"a": 7.429, "b": 11.686, "c": 8.97, "beta": 124.24}, "sites": [["W", "4e", 0.1699, 0.1476, 0.2518], ["S", "4e", 0.0477, 0.6725, 0.0868], ["S", "4e", 0.3146, 0.5255, 0.6395], ["O", "4e", 0.0295, 0.7489, 0.7127], ["O", "4e", 0.059, 0.0683, 0.3919], ["O", "4e", 0.1152, 0.2124, 0.6032], ["O", "4e", 0.1481, 0.5925, 0.484], ["O", "4e", 0.2535, 0.5203, 0.7778], ["O", "4e", 0.2592, 0.6577, 0.1283], ["O", "4e", 0.2733, 0.1023, 0.0912], ["O", "4e", 0.4043, 0.1962, 0.4315], ["O", "4e", 0.4703, 0.0621, 0.7884]], "relaxed_in": "r²SCAN+rVV10", "starting_structure": "a measured one from the Crystallography Open Database"}, "values": {"electron_frohlich_coupling": 7.54, "electron_polaron_binding_meV": null, "electron_polaron_mass_m_e": null, "hole_frohlich_coupling": 8.09, "hole_polaron_binding_meV": null, "hole_polaron_mass_m_e": null, "mean_longitudinal_polar_phonon_meV": 66}, "ground_state": {"method": "r²SCAN+rVV10", "program": "dft", "energy_above_hull_meV_per_atom": 0, "magnetic_order": "none"}, "notes_on_the_results": {"notes": ["ε∞ is 2.81 and ε₀ is 4.95, and 1/ε∞ − 1/ε₀, as a mean over directions, is 0.151. The longitudinal polar modes that screen most lie between 23 and 151 meV. One mean stands for them only roughly.", "Electrons, at a point near k = (0.33, 0, 0): the conductivity mass is 9.3, and α uses ⟨√m⟩² = 11. Summed over the polar modes, α is 7.54, and with a mean phonon of 66 meV the length √(ħ/2mω) is 2.3 Å. The polaron is bound by 587 meV, and its mass is 510. With the band's anisotropy, the coupling is taken to add to the polaron's mass as α = 8.78 would in a round band. By direction and band, the masses run from about 6.0 to 31 or more, so one mass stands for them only roughly. The polaron's binding and mass count as no value, since so strongly coupled a carrier may well trap itself and hop, which a large polaron's model doesn't describe.", "Holes, at Γ: the conductivity mass is 11, and α uses ⟨√m⟩² = 12. Summed over the polar modes, α is 8.09, and with a mean phonon of 66 meV the length √(ħ/2mω) is 2.2 Å. The polaron is bound by 649 meV, and its mass is 520. By direction and band, the masses run from about 7.0 to 22 or more, so one mass stands for them only roughly. The polaron's binding and mass count as no value, since so strongly coupled a carrier may well trap itself and hop, which a large polaron's model doesn't describe.", "The remaining notes are on the crystal's structure and ground state.", "The ground state's band edges weren't searched for again with spin–orbit coupling, so its gap with that may be too wide."]}, "run_times": {"this_property": ["r²SCAN+rVV10 finite-difference Γ-point phonons with their ground state (48 atoms, 20 k-points): 13 min on 16 vCPUs (AMD EPYC).", "r²SCAN DFPT permittivity and Born charges with their ground state (48 atoms, 20 k-points, further k-points of its own for the field's response): 43 s on 16 vCPUs (AMD EPYC).", "r²SCAN+rVV10 single point with band energies, 5 runs (48 atoms, 20 k-points): from 7 s (bands at 1 k-point) to 53 s (bands at 189 k-points) on 16 vCPUs (AMD EPYC), summing to 2.5 min.", "Together these used 4.2 vCPU-hours."]}}